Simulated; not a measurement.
{"formula": "Hf3GeB", "space_group": "Cmcm", "property": "electric field gradients and quadrupole couplings", "method": {"name": "r²SCAN", "program": "dft", "known_error": "In our tests on 74 crystals, 83 quadrupole couplings of various elements lay typically 10% from the measured ones, and within 25% four times in five, though small ones can be far off."}, "notes": ["The gradients are for atoms at rest. Vzz is the tensor's principal value of largest size. A coupling is the size of eQVzz/h, for the isotope's tabulated quadrupole moment Q (Stone, IAEA, INDC(NDS)-0833, 2021). A site's number counts its element's sites in the structure's order.", "Spin–orbit coupling is left out, which can move the gradients at and beside Hf. In our tests it moved some heavy elements' by next to nothing, and Bi's in Bi₂Se₃ by over half."], "caution": "Some of these results are doubtful; see the notes after them.", "structure": {"cell": {"a": 3.581, "b": 10.889, "c": 8.954}, "sites": [["Hf", "4c", 0, 0.0565, 0.25], ["Hf", "8f", 0, 0.3643, 0.0501], ["Ge", "4c", 0, 0.7545, 0.25], ["B", "4a", 0, 0, 0]], "relaxed_in": "r²SCAN", "starting_structure": "a calculated one from the Open Quantum Materials Database"}, "values": {"sites": {"Hf1": {"Vzz_1e21_V_per_m2": -35.5, "asymmetry": 0.61, "isotope": "177Hf", "quadrupole_coupling_size_MHz": 2891, "highest_NQR_line_MHz": 595}, "Hf2": {"Vzz_1e21_V_per_m2": 14.4, "asymmetry": 0.08, "isotope": "177Hf", "quadrupole_coupling_size_MHz": 1174, "highest_NQR_line_MHz": 251}, "Ge": {"Vzz_1e21_V_per_m2": 2.15, "asymmetry": 0.3, "isotope": "73Ge", "quadrupole_coupling_size_MHz": 10.2, "highest_NQR_line_MHz": 1.69}, "B": {"Vzz_1e21_V_per_m2": 0.43, "asymmetry": 0.19, "Vzz_axis": "at 56° to its shortest bond (to Hf)", "isotope": "11B", "quadrupole_coupling_size_MHz": 0.426, "highest_NQR_line_MHz": 0.214}}}, "ground_state": {"method": "r²SCAN", "program": "dft", "energy_above_hull_meV_per_atom": 69, "magnetic_order": "none"}, "notes_on_the_results": {"notes": ["By Löwdin's projections, B's p orbital along the axis of Vzz holds 0.91 electrons, and the two across it 0.94 each on average. These counts move charge from anions to cations, so they compare only between sites with like neighbours, and to about 0.03 electron. In our tests an imbalance of under 0.2 electron followed the gradient poorly.", "At Hf1, Hf2 and Ge, a coarser mesh of k-points may change the gradient by up to a quarter, or by 0.04 × 10²¹ V/m² where it is small."]}, "run_times": {"this_property": ["r²SCAN single point with electric field gradients, 2 runs (10 atoms): 19 s (2,304 k-points) and 31 s (1,080 k-points) on 16 vCPUs.", "r²SCAN single point (10 atoms, 576 k-points): 1.7 min on 4 vCPUs (Intel Xeon).", "Together these used 20 vCPU-minutes."]}}